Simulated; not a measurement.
{"material": "amorphous Ta₀.₇Ti₀.₃O₂.₃₅ on 4H-SiC", "family": "amorphous insulators on GaN and silicon carbide", "design": {"channel": "4H-SiC", "host": "Ta", "guest": "Ti", "share": 0.3, "nitrogen": 0}, "what": "one periodic stack of amorphous Ta₀.₇Ti₀.₃O₂.₃₅ and 4H-SiC(0001), with two interfaces", "formula": "Ta20Ti8C120H24O78Si120", "method": "Quenched from the melt with the learned potential PET-MAD, and partly relaxed in r²SCAN with the channel's inner planes held. The barriers use this stack's line-up, HSE06 edges for the channel, and dielectric-dependent PBE0 edges for the vibrating glass. The channel is two mirrored halves, whose backs are capped with hydrogen and face each other across a gap.", "check_against_measurements": {"summary": "Barriers for holes were compared with 18 photoemission values from three groups, mostly of simple oxides on GaN. A change of insulator within one group's values was 0.63 eV off, against 1.03 eV for predicting no change, but among the metal oxides alone it was hardly better than predicting no change. Barriers for electrons failed the same check (1.6 eV off, no better than no change), and oxynitrides, the interface's own dipole and the other properties are unchecked.", "properties": {"barrier for holes": {"bar": "missed, with an error in a change of 0.63 eV, where 0.5 was allowed and predicting no change gives 1.03", "least_change_taken_as_resolved": "0.65 eV"}}, "failed": {"barrier for electrons": "an error in a change of 1.63 eV, against a bar of 0.50 and 1.60 for predicting no change"}}, "known_limit": "Against 12 measured cases on GaN and SiC, ten of this method's conduction edges were within about 0.8 eV, as often high as low. MgO's was about 3 eV too low, and that of an oxide of Al and Ti 1.5 eV too high. So a change in the barrier for electrons between insulators was no better than predicting none.", "caveats": ["By our own rule, a cell is partly crystallised if its cations' strongest Bragg peak is over half a perfect crystal's. Glassy ones have 0.15 to 0.4 of it, and some lie between.", "The hybrid's gaps of these glasses can miss those of real films by about 2 eV either way. Silica's is 9.9 eV against a measured 8.9 (Afanas'ev and Stesmans, 2000), and MgO's barriers on GaN are 2.3 eV for holes and 0.1 for electrons, against a measured 1.2 and 2.8 (Supardan and colleagues, 2019)."], "quench_ps": 13.8, "partly_crystallised": false, "strongest_bragg_peak_of_the_cations": 0.319, "barriers_ev": {"electrons": -0.001, "holes": 2.059}, "r2scan_gap_at_one_k_point_ev": 1.841, "largest_force_left_ev_angstrom": 0.085, "structure_from_learned_potential": {"lattice_angstrom": [[9.228, 5.328, 0.0], [-9.228, 5.328, 0.0], [0.0, 0.0, 45.945]], "sites_fractional": [["Si", 0.0014, 0.5044, 0.5966], ["Si", 0.1688, 0.8374, 0.5954], ["Si", 0.0088, 0.0049, 0.5985], ["Si", 0.1661, 0.3421, 0.5991], ["Si", 0.336, 0.6751, 0.5967], ["Si", 0.3379, 0.1694, 0.5941], ["Si", 0.5005, 0.4987, 0.5958], ["Si", 0.6612, 0.8286, 0.5971], ["Si", 0.5042, 0.0052, 0.5949], ["Si", 0.6672, 0.3336, 0.5961], ["Si", 0.831, 0.6702, 0.5977], ["Si", 0.8337, 0.169, 0.5946], ["C", 0.1676, 0.6697, 0.5827], ["C", 0.3354, 0.0017, 0.5814], ["C", 0.1694, 0.174, 0.5839], ["C", 0.3344, 0.5045, 0.5842], ["C", 0.502, 0.8375, 0.582], ["C", 0.5029, 0.3351, 0.5816], ["C", 0.6656, 0.6665, 0.5823], ["C", 0.8354, 0.9985, 0.585], ["C", 0.6684, 0.1702, 0.5813], ["C", 0.8335, 0.5035, 0.584], ["C", 0.9997, 0.8355, 0.5835], ["C", 0.0012, 0.3371, 0.5827], ["Si", 0.1668, 0.667, 0.5417], ["Si", 0.3336, 0.9999, 0.541], ["Si", 0.1665, 0.1683, 0.5422], ["Si", 0.3331, 0.5006, 0.5423], ["Si", 0.5003, 0.8337, 0.5414], ["Si", 0.5008, 0.3338, 0.5411], ["Si", 0.6665, 0.6666, 0.5417], ["Si", 0.8339, 0.9991, 0.5425], ["Si", 0.6668, 0.1674, 0.541], ["Si", 0.8333, 0.5007, 0.5422], ["Si", 0.9994, 0.8337, 0.5421], ["Si", 0.0007, 0.3343, 0.5418], ["C", 0.1667, 0.5, 0.5281], ["C", 0.3333, 0.8333, 0.5281], ["C", 0.1667, 1.0, 0.5281], ["C", 0.3333, 0.3333, 0.5281], ["C", 0.5, 0.6667, 0.5281], ["C", 0.5, 0.1667, 0.5281], ["C", 0.6667, 0.5, 0.5281], ["C", 0.8333, 0.8333, 0.5281], ["C", 0.6667, 1.0, 0.5281], ["C", 0.8333, 0.3333, 0.5281], ["C", 0.0, 0.6667, 0.5281], ["C", 0.0, 0.1667, 0.5281], ["Si", 0.1667, 0.5, 0.4869], ["Si", 0.3333, 0.8333, 0.4869], ["Si", 0.1667, 1.0, 0.4869], ["Si", 0.3333, 0.3333, 0.4869], ["Si", 0.5, 0.6667, 0.4869], ["Si", 0.5, 0.1667, 0.4869], ["Si", 0.6667, 0.5, 0.4869], ["Si", 0.8333, 0.8333, 0.4869], ["Si", 0.6667, 1.0, 0.4869], ["Si", 0.8333, 0.3333, 0.4869], ["Si", 0.0, 0.6667, 0.4869], ["Si", 0.0, 0.1667, 0.4869], ["C", 0.1667, 0.6667, 0.4731], ["C", 0.3333, 0.0, 0.4731], ["C", 0.1667, 0.1667, 0.4731], ["C", 0.3333, 0.5, 0.4731], ["C", 0.5, 0.8333, 0.4731], ["C", 0.5, 0.3333, 0.4731], ["C", 0.6667, 0.6667, 0.4731], ["C", 0.8333, 0.0, 0.4731], ["C", 0.6667, 0.1667, 0.4731], ["C", 0.8333, 0.5, 0.4731], ["C", 0.0, 0.8333, 0.4731], ["C", 0.0, 0.3333, 0.4731], ["Si", 0.1667, 0.6667, 0.432], ["Si", 0.3333, 0.0, 0.432], ["Si", 0.1667, 0.1667, 0.432], ["Si", 0.3333, 0.5, 0.432], ["Si", 0.5, 0.8333, 0.432], ["Si", 0.5, 0.3333, 0.432], ["Si", 0.6667, 0.6667, 0.432], ["Si", 0.8333, 0.0, 0.432], ["Si", 0.6667, 0.1667, 0.432], ["Si", 0.8333, 0.5, 0.432], ["Si", 0.0, 0.8333, 0.432], ["Si", 0.0, 0.3333, 0.432], ["C", 1.0, 0.5, 0.4185], ["C", 0.1667, 0.8333, 0.4185], ["C", 0.0, 0.0, 0.4185], ["C", 0.1667, 0.3333, 0.4185], ["C", 0.3333, 0.6667, 0.4185], ["C", 0.3333, 0.1667, 0.4185], ["C", 0.5, 0.5, 0.4185], ["C", 0.6667, 0.8333, 0.4185], ["C", 0.5, 1.0, 0.4185], ["C", 0.6667, 0.3333, 0.4185], ["C", 0.8333, 0.6667, 0.4185], ["C", 0.8333, 0.1667, 0.4185], ["Si", 1.0, 0.5, 0.3773], ["Si", 0.1667, 0.8333, 0.3773], ["Si", 0.0, 0.0, 0.3773], ["Si", 0.1667, 0.3333, 0.3773], ["Si", 0.3333, 0.6667, 0.3773], ["Si", 0.3333, 0.1667, 0.3773], ["Si", 0.5, 0.5, 0.3773], ["Si", 0.6667, 0.8333, 0.3773], ["Si", 0.5, 1.0, 0.3773], ["Si", 0.6667, 0.3333, 0.3773], ["Si", 0.8333, 0.6667, 0.3773], ["Si", 0.8333, 0.1667, 0.3773], ["C", 0.1667, 0.6667, 0.3635], ["C", 0.3333, 0.0, 0.3635], ["C", 0.1667, 0.1667, 0.3635], ["C", 0.3333, 0.5, 0.3635], ["C", 0.5, 0.8333, 0.3635], ["C", 0.5, 0.3333, 0.3635], ["C", 0.6667, 0.6667, 0.3635], ["C", 0.8333, 0.0, 0.3635], ["C", 0.6667, 0.1667, 0.3635], ["C", 0.8333, 0.5, 0.3635], ["C", 0.0, 0.8333, 0.3635], ["C", 0.0, 0.3333, 0.3635], ["H", 0.1667, 0.6667, 0.3402], ["H", 0.3333, 0.0, 0.3402], ["H", 0.1667, 0.1667, 0.3402], ["H", 0.3333, 0.5, 0.3402], ["H", 0.5, 0.8333, 0.3402], ["H", 0.5, 0.3333, 0.3402], ["H", 0.6667, 0.6667, 0.3402], ["H", 0.8333, 0.0, 0.3402], ["H", 0.6667, 0.1667, 0.3402], ["H", 0.8333, 0.5, 0.3402], ["H", 0.0, 0.8333, 0.3402], ["H", 0.0, 0.3333, 0.3402], ["Si", 0.0005, 0.5043, 0.9989], ["Si", 0.1694, 0.8382, 0.0001], ["Si", 0.9973, 0.0016, 0.0004], ["Si", 0.1683, 0.3376, 0.9993], ["Si", 0.3373, 0.6754, 0.9988], ["Si", 0.3302, 0.1683, 0.0023], ["Si", 0.501, 0.5065, 0.9998], ["Si", 0.6671, 0.837, 0.9994], ["Si", 0.4974, 0.0018, 0.0003], ["Si", 0.6583, 0.3299, 0.9983], ["Si", 0.8374, 0.6698, 0.9992], ["Si", 0.8286, 0.166, 0.9999], ["C", 0.1685, 0.6698, 0.0133], ["C", 0.3327, 0.0025, 0.0148], ["C", 0.1636, 0.1695, 0.0139], ["C", 0.334, 0.5058, 0.0129], ["C", 0.5018, 0.8369, 0.0138], ["C", 0.4983, 0.3381, 0.0136], ["C", 0.6695, 0.6707, 0.0129], ["C", 0.8313, 0.0012, 0.0141], ["C", 0.6642, 0.1686, 0.0134], ["C", 0.8298, 0.4982, 0.0124], ["C", 0.0018, 0.8365, 0.0137], ["C", 0.9992, 0.3354, 0.0122], ["Si", 0.1672, 0.6671, 0.0544], ["Si", 0.3331, 0.9999, 0.0552], ["Si", 0.1657, 0.1671, 0.0549], ["Si", 0.3334, 0.5013, 0.0544], ["Si", 0.5004, 0.8339, 0.0547], ["Si", 0.5003, 0.3347, 0.0547], ["Si", 0.6674, 0.6675, 0.0544], ["Si", 0.8325, 0.9998, 0.0548], ["Si", 0.6663, 0.1672, 0.0545], ["Si", 0.8324, 0.4992, 0.054], ["Si", 0.0004, 0.8338, 0.0547], ["Si", 0.9999, 0.3338, 0.0541], ["C", 0.1667, 0.5, 0.0684], ["C", 0.3333, 0.8333, 0.0684], ["C", 0.1667, 1.0, 0.0684], ["C", 0.3333, 0.3333, 0.0684], ["C", 0.5, 0.6667, 0.0684], ["C", 0.5, 0.1667, 0.0684], ["C", 0.6667, 0.5, 0.0684], ["C", 0.8333, 0.8333, 0.0684], ["C", 0.6667, 1.0, 0.0684], ["C", 0.8333, 0.3333, 0.0684], ["C", 0.0, 0.6667, 0.0684], ["C", 0.0, 0.1667, 0.0684], ["Si", 0.1667, 0.5, 0.1096], ["Si", 0.3333, 0.8333, 0.1096], ["Si", 0.1667, 1.0, 0.1096], ["Si", 0.3333, 0.3333, 0.1096], ["Si", 0.5, 0.6667, 0.1096], ["Si", 0.5, 0.1667, 0.1096], ["Si", 0.6667, 0.5, 0.1096], ["Si", 0.8333, 0.8333, 0.1096], ["Si", 0.6667, 1.0, 0.1096], ["Si", 0.8333, 0.3333, 0.1096], ["Si", 0.0, 0.6667, 0.1096], ["Si", 0.0, 0.1667, 0.1096], ["C", 0.1667, 0.6667, 0.1233], ["C", 0.3333, 0.0, 0.1233], ["C", 0.1667, 0.1667, 0.1233], ["C", 0.3333, 0.5, 0.1233], ["C", 0.5, 0.8333, 0.1233], ["C", 0.5, 0.3333, 0.1233], ["C", 0.6667, 0.6667, 0.1233], ["C", 0.8333, 0.0, 0.1233], ["C", 0.6667, 0.1667, 0.1233], ["C", 0.8333, 0.5, 0.1233], ["C", 0.0, 0.8333, 0.1233], ["C", 0.0, 0.3333, 0.1233], ["Si", 0.1667, 0.6667, 0.1644], ["Si", 0.3333, 0.0, 0.1644], ["Si", 0.1667, 0.1667, 0.1644], ["Si", 0.3333, 0.5, 0.1644], ["Si", 0.5, 0.8333, 0.1644], ["Si", 0.5, 0.3333, 0.1644], ["Si", 0.6667, 0.6667, 0.1644], ["Si", 0.8333, 0.0, 0.1644], ["Si", 0.6667, 0.1667, 0.1644], ["Si", 0.8333, 0.5, 0.1644], ["Si", 0.0, 0.8333, 0.1644], ["Si", 0.0, 0.3333, 0.1644], ["C", 1.0, 0.5, 0.178], ["C", 0.1667, 0.8333, 0.178], ["C", 0.0, 0.0, 0.178], ["C", 0.1667, 0.3333, 0.178], ["C", 0.3333, 0.6667, 0.178], ["C", 0.3333, 0.1667, 0.178], ["C", 0.5, 0.5, 0.178], ["C", 0.6667, 0.8333, 0.178], ["C", 0.5, 1.0, 0.178], ["C", 0.6667, 0.3333, 0.178], ["C", 0.8333, 0.6667, 0.178], ["C", 0.8333, 0.1667, 0.178], ["Si", 1.0, 0.5, 0.2192], ["Si", 0.1667, 0.8333, 0.2192], ["Si", 0.0, 0.0, 0.2192], ["Si", 0.1667, 0.3333, 0.2192], ["Si", 0.3333, 0.6667, 0.2192], ["Si", 0.3333, 0.1667, 0.2192], ["Si", 0.5, 0.5, 0.2192], ["Si", 0.6667, 0.8333, 0.2192], ["Si", 0.5, 1.0, 0.2192], ["Si", 0.6667, 0.3333, 0.2192], ["Si", 0.8333, 0.6667, 0.2192], ["Si", 0.8333, 0.1667, 0.2192], ["C", 0.1667, 0.6667, 0.2329], ["C", 0.3333, 0.0, 0.2329], ["C", 0.1667, 0.1667, 0.2329], ["C", 0.3333, 0.5, 0.2329], ["C", 0.5, 0.8333, 0.2329], ["C", 0.5, 0.3333, 0.2329], ["C", 0.6667, 0.6667, 0.2329], ["C", 0.8333, 0.0, 0.2329], ["C", 0.6667, 0.1667, 0.2329], ["C", 0.8333, 0.5, 0.2329], ["C", 0.0, 0.8333, 0.2329], ["C", 0.0, 0.3333, 0.2329], ["H", 0.1667, 0.6667, 0.2562], ["H", 0.3333, 0.0, 0.2562], ["H", 0.1667, 0.1667, 0.2562], ["H", 0.3333, 0.5, 0.2562], ["H", 0.5, 0.8333, 0.2562], ["H", 0.5, 0.3333, 0.2562], ["H", 0.6667, 0.6667, 0.2562], ["H", 0.8333, 0.0, 0.2562], ["H", 0.6667, 0.1667, 0.2562], ["H", 0.8333, 0.5, 0.2562], ["H", 0.0, 0.8333, 0.2562], ["H", 0.0, 0.3333, 0.2562], ["O", 0.0496, 0.0171, 0.634], ["O", 0.1762, 0.835, 0.9643], ["O", 0.182, 0.7281, 0.9177], ["Ti", 0.0803, 0.4506, 0.6611], ["O", 0.4762, 0.8307, 0.9068], ["O", 0.7212, 0.7926, 0.6855], ["Ta", 0.7197, 0.1921, 0.6618], ["O", 0.525, 0.0527, 0.7926], ["O", 0.0368, 0.1158, 0.807], ["Ti", 0.3431, 0.8613, 0.9365], ["O", 0.5771, 0.3628, 0.909], ["Ti", 0.6663, 0.6677, 0.6567], ["O", 0.1446, 0.0475, 0.7558], ["O", 0.0088, 0.5255, 0.9636], ["Ta", 0.0684, 0.6223, 0.764], ["O", 0.3519, 0.1663, 0.6295], ["O", 0.3855, 0.6832, 0.8451], ["O", 0.8124, 0.1461, 0.9647], ["O", 0.5823, 0.4942, 0.681], ["Ta", 0.6389, 0.074, 0.7574], ["O", 0.8976, 0.3188, 0.6785], ["O", 0.3217, 0.8969, 0.6764], ["O", 0.34, 0.5342, 0.9176], ["O", 0.9778, 0.748, 0.7663], ["O", 0.2812, 0.8375, 0.8571], ["O", 0.8606, 0.6759, 0.9642], ["Ta", 0.2002, 0.6619, 0.8372], ["O", 0.8705, 0.5264, 0.9123], ["Ta", 0.8276, 0.8005, 0.8902], ["O", 0.34, 0.7019, 0.6319], ["O", 0.784, 0.842, 0.7972], ["O", 0.7609, 0.047, 0.7292], ["O", 0.156, 0.3634, 0.6345], ["O", 0.6291, 0.7954, 0.6321], ["O", 0.3256, 0.1532, 0.8137], ["O", 0.5077, 0.4824, 0.6313], ["Ta", 0.8411, 0.9886, 0.8264], ["O", 0.1835, 0.3477, 0.9638], ["Ta", 0.4932, 0.3184, 0.6614], ["Ta", 0.7215, 0.4361, 0.8815], ["O", 0.7045, 0.5515, 0.7543], ["O", 0.1588, 0.708, 0.8004], ["O", 0.009, 0.514, 0.6321], ["O", 0.9139, 0.9227, 0.8553], ["O", 0.4767, 0.9939, 0.9653], ["O", 0.3264, 0.1661, 0.9671], ["O", 0.6571, 0.9077, 0.8466], ["O", 0.6137, 0.749, 0.7443], ["O", 0.6203, 0.3029, 0.9633], ["O", 0.8892, 0.8766, 0.7324], ["Ta", 0.4568, 0.2119, 0.9357], ["O", 0.6639, 0.8344, 0.963], ["O", 0.0988, 0.4371, 0.8235], ["O", 0.8101, 0.3157, 0.8772], ["Ta", 0.1908, 0.0027, 0.6578], ["O", 0.6433, 0.0049, 0.6768], ["Ta", 0.9991, 0.6644, 0.9374], ["Ti", 0.8637, 0.0368, 0.9419], ["O", 0.6375, 0.2338, 0.7422], ["O", 0.4502, 0.7559, 0.6917], ["O", 0.0628, 0.6868, 0.7223], ["O", 0.6306, 0.3325, 0.7967], ["O", 0.8138, 0.6775, 0.6333], ["O", 0.9593, 0.429, 0.7729], ["O", 0.001, 0.1866, 0.922], ["Ti", 0.9916, 0.2851, 0.794], ["O", 0.3103, 0.1884, 0.6789], ["O", 0.1507, 0.3222, 0.7726], ["O", 0.6409, 0.6701, 0.91], ["O", 0.982, 0.0, 0.965], ["O", 0.1792, 0.588, 0.687], ["Ta", 0.4795, 0.8713, 0.8658], ["O", 0.1772, 0.8603, 0.6305], ["O", 0.4943, 0.907, 0.7352], ["O", 0.7884, 0.9399, 0.9072], ["Ta", 0.1977, 0.3326, 0.9227], ["O", 0.2744, 0.9303, 0.7304], ["Ti", 0.4487, 0.8549, 0.6572], ["Ta", 0.2951, 0.7702, 0.714], ["O", 0.8221, 0.1738, 0.6295], ["O", 0.362, 0.7017, 0.9627], ["Ta", 0.5102, 0.6681, 0.9367], ["O", 0.3064, 0.2465, 0.917], ["Ta", 0.7704, 0.7499, 0.7608], ["O", 0.9721, 0.8138, 0.9127], ["O", 0.1316, 0.3618, 0.8831], ["O", 0.7755, 0.6238, 0.8675], ["Ta", 0.508, 0.1742, 0.8226], ["O", 0.8074, 0.1286, 0.7835], ["O", 0.5184, 0.0142, 0.6306], ["O", 0.0691, 0.9105, 0.6894], ["O", 0.5858, 0.2354, 0.6818], ["Ta", 0.0753, 0.8771, 0.7304], ["Ti", 0.645, 0.876, 0.7116], ["Ta", 0.2169, 0.1901, 0.7828], ["O", 0.3988, 0.0382, 0.9168], ["Ta", 0.9886, 0.3588, 0.8609], ["O", 0.5269, 0.059, 0.8531], ["Ti", 0.5894, 0.3601, 0.761], ["O", 0.6558, 0.3177, 0.6322], ["O", 0.5043, 0.5286, 0.9637], ["O", 0.4003, 0.3102, 0.7635], ["O", 0.0396, 0.5625, 0.8619], ["O", 0.5915, 0.3297, 0.8503], ["O", 0.2446, 0.6498, 0.7486], ["O", 0.8894, 0.1902, 0.8362]]}, "structure_after_r2scan": {"lattice_angstrom": [[9.228, 5.328, 0.0], [-9.228, 5.328, 0.0], [0.0, 0.0, 45.945]], "sites_fractional": [["Si", 0.0016, 0.5015, 0.597], ["Si", 0.1701, 0.838, 0.5965], ["Si", 0.0039, 0.0027, 0.5975], ["Si", 0.1646, 0.3363, 0.5983], ["Si", 0.3357, 0.6706, 0.5965], ["Si", 0.3374, 0.1671, 0.5938], ["Si", 0.4995, 0.4958, 0.596], ["Si", 0.6612, 0.826, 0.5971], ["Si", 0.5052, 0.0015, 0.5959], ["Si", 0.6658, 0.3305, 0.5963], ["Si", 0.8314, 0.6666, 0.5971], ["Si", 0.8328, 0.1674, 0.595], ["C", 0.1673, 0.6691, 0.5835], ["C", 0.3368, 0.9998, 0.5821], ["C", 0.1681, 0.1697, 0.5836], ["C", 0.3334, 0.5006, 0.584], ["C", 0.5017, 0.8344, 0.5822], ["C", 0.502, 0.333, 0.5817], ["C", 0.6656, 0.6641, 0.5825], ["C", 0.8332, 0.9971, 0.5846], ["C", 0.6675, 0.1674, 0.5817], ["C", 0.8335, 0.5003, 0.5841], ["C", 0.0003, 0.8342, 0.5839], ["C", 0.0005, 0.3346, 0.5826], ["Si", 0.1667, 0.6673, 0.542], ["Si", 0.3342, 0.9994, 0.5413], ["Si", 0.1664, 0.1675, 0.542], ["Si", 0.3331, 0.4999, 0.5422], ["Si", 0.5004, 0.8335, 0.5415], ["Si", 0.5007, 0.3334, 0.5411], ["Si", 0.6663, 0.6662, 0.5417], ["Si", 0.8332, 0.9988, 0.5423], ["Si", 0.6664, 0.1668, 0.5412], ["Si", 0.8332, 0.4998, 0.5422], ["Si", 0.9998, 0.8334, 0.5421], ["Si", 0.0004, 0.3339, 0.5418], ["C", 0.1667, 0.5, 0.5281], ["C", 0.3333, 0.8333, 0.5281], ["C", 0.1667, 1.0, 0.5281], ["C", 0.3333, 0.3333, 0.5281], ["C", 0.5, 0.6667, 0.5281], ["C", 0.5, 0.1667, 0.5281], ["C", 0.6667, 0.5, 0.5281], ["C", 0.8333, 0.8333, 0.5281], ["C", 0.6667, 1.0, 0.5281], ["C", 0.8333, 0.3333, 0.5281], ["C", 0.0, 0.6667, 0.5281], ["C", 0.0, 0.1667, 0.5281], ["Si", 0.1667, 0.5, 0.4869], ["Si", 0.3333, 0.8333, 0.4869], ["Si", 0.1667, 1.0, 0.4869], ["Si", 0.3333, 0.3333, 0.4869], ["Si", 0.5, 0.6667, 0.4869], ["Si", 0.5, 0.1667, 0.4869], ["Si", 0.6667, 0.5, 0.4869], ["Si", 0.8333, 0.8333, 0.4869], ["Si", 0.6667, 1.0, 0.4869], ["Si", 0.8333, 0.3333, 0.4869], ["Si", 0.0, 0.6667, 0.4869], ["Si", 0.0, 0.1667, 0.4869], ["C", 0.1667, 0.6667, 0.4731], ["C", 0.3333, 0.0, 0.4731], ["C", 0.1667, 0.1667, 0.4731], ["C", 0.3333, 0.5, 0.4731], ["C", 0.5, 0.8333, 0.4731], ["C", 0.5, 0.3333, 0.4731], ["C", 0.6667, 0.6667, 0.4731], ["C", 0.8333, 0.0, 0.4731], ["C", 0.6667, 0.1667, 0.4731], ["C", 0.8333, 0.5, 0.4731], ["C", 0.0, 0.8333, 0.4731], ["C", 0.0, 0.3333, 0.4731], ["Si", 0.1667, 0.6667, 0.432], ["Si", 0.3333, 0.0, 0.432], ["Si", 0.1667, 0.1667, 0.432], ["Si", 0.3333, 0.5, 0.432], ["Si", 0.5, 0.8333, 0.432], ["Si", 0.5, 0.3333, 0.432], ["Si", 0.6667, 0.6667, 0.432], ["Si", 0.8333, 0.0, 0.432], ["Si", 0.6667, 0.1667, 0.432], ["Si", 0.8333, 0.5, 0.432], ["Si", 0.0, 0.8333, 0.432], ["Si", 0.0, 0.3333, 0.432], ["C", 1.0, 0.5, 0.4185], ["C", 0.1667, 0.8333, 0.4185], ["C", 0.0, 0.0, 0.4185], ["C", 0.1667, 0.3333, 0.4185], ["C", 0.3333, 0.6667, 0.4185], ["C", 0.3333, 0.1667, 0.4185], ["C", 0.5, 0.5, 0.4185], ["C", 0.6667, 0.8333, 0.4185], ["C", 0.5, 1.0, 0.4185], ["C", 0.6667, 0.3333, 0.4185], ["C", 0.8333, 0.6667, 0.4185], ["C", 0.8333, 0.1667, 0.4185], ["Si", 1.0, 0.5, 0.3773], ["Si", 0.1667, 0.8333, 0.3773], ["Si", 0.0, 0.0, 0.3773], ["Si", 0.1667, 0.3333, 0.3773], ["Si", 0.3333, 0.6667, 0.3773], ["Si", 0.3333, 0.1667, 0.3773], ["Si", 0.5, 0.5, 0.3773], ["Si", 0.6667, 0.8333, 0.3773], ["Si", 0.5, 1.0, 0.3773], ["Si", 0.6667, 0.3333, 0.3773], ["Si", 0.8333, 0.6667, 0.3773], ["Si", 0.8333, 0.1667, 0.3773], ["C", 0.1667, 0.6667, 0.3635], ["C", 0.3333, 0.0, 0.3635], ["C", 0.1667, 0.1667, 0.3635], ["C", 0.3333, 0.5, 0.3635], ["C", 0.5, 0.8333, 0.3635], ["C", 0.5, 0.3333, 0.3635], ["C", 0.6667, 0.6667, 0.3635], ["C", 0.8333, 0.0, 0.3635], ["C", 0.6667, 0.1667, 0.3635], ["C", 0.8333, 0.5, 0.3635], ["C", 0.0, 0.8333, 0.3635], ["C", 0.0, 0.3333, 0.3635], ["H", 0.1667, 0.6667, 0.3402], ["H", 0.3333, 0.0, 0.3402], ["H", 0.1667, 0.1667, 0.3402], ["H", 0.3333, 0.5, 0.3402], ["H", 0.5, 0.8333, 0.3402], ["H", 0.5, 0.3333, 0.3402], ["H", 0.6667, 0.6667, 0.3402], ["H", 0.8333, 0.0, 0.3402], ["H", 0.6667, 0.1667, 0.3402], ["H", 0.8333, 0.5, 0.3402], ["H", 0.0, 0.8333, 0.3402], ["H", 0.0, 0.3333, 0.3402], ["Si", 0.9993, 0.4983, 0.0001], ["Si", 0.1672, 0.8327, 0.0003], ["Si", 0.9966, 0.9979, 0.0004], ["Si", 0.1676, 0.3323, 0.9995], ["Si", 0.3359, 0.6712, 0.9993], ["Si", 0.3288, 0.1641, 0.0029], ["Si", 0.4999, 0.5021, 0.0003], ["Si", 0.6658, 0.8325, 0.9992], ["Si", 0.4971, 0.002, 0.9998], ["Si", 0.6588, 0.3276, 0.9993], ["Si", 0.8358, 0.6648, 0.9995], ["Si", 0.8282, 0.1613, 0.9995], ["C", 0.1673, 0.6658, 0.0135], ["C", 0.3313, 0.998, 0.0148], ["C", 0.1627, 0.1652, 0.0142], ["C", 0.3328, 0.5022, 0.013], ["C", 0.5011, 0.8359, 0.0131], ["C", 0.4972, 0.3345, 0.0139], ["C", 0.6687, 0.6672, 0.0129], ["C", 0.8305, 0.9972, 0.0139], ["C", 0.6647, 0.1656, 0.0134], ["C", 0.8296, 0.4952, 0.013], ["C", 0.0006, 0.8329, 0.0134], ["C", 0.9985, 0.3304, 0.0123], ["Si", 0.1672, 0.6666, 0.0546], ["Si", 0.3328, 0.999, 0.0553], ["Si", 0.1654, 0.1663, 0.055], ["Si", 0.333, 0.5006, 0.0544], ["Si", 0.5005, 0.8342, 0.0545], ["Si", 0.5, 0.3342, 0.0549], ["Si", 0.6674, 0.667, 0.0544], ["Si", 0.8323, 0.9991, 0.0547], ["Si", 0.6664, 0.1664, 0.0545], ["Si", 0.8321, 0.4986, 0.0543], ["Si", 0.0002, 0.8333, 0.0546], ["Si", 0.9996, 0.3325, 0.0542], ["C", 0.1667, 0.5, 0.0684], ["C", 0.3333, 0.8333, 0.0684], ["C", 0.1667, 1.0, 0.0684], ["C", 0.3333, 0.3333, 0.0684], ["C", 0.5, 0.6667, 0.0684], ["C", 0.5, 0.1667, 0.0684], ["C", 0.6667, 0.5, 0.0684], ["C", 0.8333, 0.8333, 0.0684], ["C", 0.6667, 1.0, 0.0684], ["C", 0.8333, 0.3333, 0.0684], ["C", 0.0, 0.6667, 0.0684], ["C", 0.0, 0.1667, 0.0684], ["Si", 0.1667, 0.5, 0.1096], ["Si", 0.3333, 0.8333, 0.1096], ["Si", 0.1667, 1.0, 0.1096], ["Si", 0.3333, 0.3333, 0.1096], ["Si", 0.5, 0.6667, 0.1096], ["Si", 0.5, 0.1667, 0.1096], ["Si", 0.6667, 0.5, 0.1096], ["Si", 0.8333, 0.8333, 0.1096], ["Si", 0.6667, 1.0, 0.1096], ["Si", 0.8333, 0.3333, 0.1096], ["Si", 0.0, 0.6667, 0.1096], ["Si", 0.0, 0.1667, 0.1096], ["C", 0.1667, 0.6667, 0.1233], ["C", 0.3333, 0.0, 0.1233], ["C", 0.1667, 0.1667, 0.1233], ["C", 0.3333, 0.5, 0.1233], ["C", 0.5, 0.8333, 0.1233], ["C", 0.5, 0.3333, 0.1233], ["C", 0.6667, 0.6667, 0.1233], ["C", 0.8333, 0.0, 0.1233], ["C", 0.6667, 0.1667, 0.1233], ["C", 0.8333, 0.5, 0.1233], ["C", 0.0, 0.8333, 0.1233], ["C", 0.0, 0.3333, 0.1233], ["Si", 0.1667, 0.6667, 0.1644], ["Si", 0.3333, 0.0, 0.1644], ["Si", 0.1667, 0.1667, 0.1644], ["Si", 0.3333, 0.5, 0.1644], ["Si", 0.5, 0.8333, 0.1644], ["Si", 0.5, 0.3333, 0.1644], ["Si", 0.6667, 0.6667, 0.1644], ["Si", 0.8333, 0.0, 0.1644], ["Si", 0.6667, 0.1667, 0.1644], ["Si", 0.8333, 0.5, 0.1644], ["Si", 0.0, 0.8333, 0.1644], ["Si", 0.0, 0.3333, 0.1644], ["C", 1.0, 0.5, 0.178], ["C", 0.1667, 0.8333, 0.178], ["C", 0.0, 0.0, 0.178], ["C", 0.1667, 0.3333, 0.178], ["C", 0.3333, 0.6667, 0.178], ["C", 0.3333, 0.1667, 0.178], ["C", 0.5, 0.5, 0.178], ["C", 0.6667, 0.8333, 0.178], ["C", 0.5, 1.0, 0.178], ["C", 0.6667, 0.3333, 0.178], ["C", 0.8333, 0.6667, 0.178], ["C", 0.8333, 0.1667, 0.178], ["Si", 1.0, 0.5, 0.2192], ["Si", 0.1667, 0.8333, 0.2192], ["Si", 0.0, 0.0, 0.2192], ["Si", 0.1667, 0.3333, 0.2192], ["Si", 0.3333, 0.6667, 0.2192], ["Si", 0.3333, 0.1667, 0.2192], ["Si", 0.5, 0.5, 0.2192], ["Si", 0.6667, 0.8333, 0.2192], ["Si", 0.5, 1.0, 0.2192], ["Si", 0.6667, 0.3333, 0.2192], ["Si", 0.8333, 0.6667, 0.2192], ["Si", 0.8333, 0.1667, 0.2192], ["C", 0.1667, 0.6667, 0.2329], ["C", 0.3333, 0.0, 0.2329], ["C", 0.1667, 0.1667, 0.2329], ["C", 0.3333, 0.5, 0.2329], ["C", 0.5, 0.8333, 0.2329], ["C", 0.5, 0.3333, 0.2329], ["C", 0.6667, 0.6667, 0.2329], ["C", 0.8333, 0.0, 0.2329], ["C", 0.6667, 0.1667, 0.2329], ["C", 0.8333, 0.5, 0.2329], ["C", 0.0, 0.8333, 0.2329], ["C", 0.0, 0.3333, 0.2329], ["H", 0.1667, 0.6667, 0.2562], ["H", 0.3333, 0.0, 0.2562], ["H", 0.1667, 0.1667, 0.2562], ["H", 0.3333, 0.5, 0.2562], ["H", 0.5, 0.8333, 0.2562], ["H", 0.5, 0.3333, 0.2562], ["H", 0.6667, 0.6667, 0.2562], ["H", 0.8333, 0.0, 0.2562], ["H", 0.6667, 0.1667, 0.2562], ["H", 0.8333, 0.5, 0.2562], ["H", 0.0, 0.8333, 0.2562], ["H", 0.0, 0.3333, 0.2562], ["O", 0.0315, 0.0161, 0.6341], ["O", 0.1715, 0.8213, 0.9642], ["O", 0.1719, 0.7002, 0.9178], ["Ti", 0.0696, 0.4216, 0.6599], ["O", 0.4746, 0.805, 0.9074], ["O", 0.7542, 0.7909, 0.6835], ["Ta", 0.7108, 0.1716, 0.6624], ["O", 0.5262, 0.9983, 0.7949], ["O", 0.0391, 0.0629, 0.8071], ["Ti", 0.3251, 0.8357, 0.937], ["O", 0.5794, 0.3029, 0.9086], ["Ti", 0.6731, 0.66, 0.6559], ["O", 0.1515, 0.9833, 0.7584], ["O", 0.0058, 0.5115, 0.9648], ["Ta", 0.0741, 0.5629, 0.7618], ["O", 0.3476, 0.1643, 0.6295], ["O", 0.3859, 0.6324, 0.8475], ["O", 0.8113, 0.1349, 0.9643], ["O", 0.5958, 0.4907, 0.6807], ["Ta", 0.6387, 0.0159, 0.7598], ["O", 0.8893, 0.3009, 0.6794], ["O", 0.3349, 0.8448, 0.6789], ["O", 0.3333, 0.5165, 0.9193], ["O", 0.9809, 0.6855, 0.7646], ["O", 0.2894, 0.7979, 0.8533], ["O", 0.8568, 0.6632, 0.9643], ["Ta", 0.2082, 0.6147, 0.836], ["O", 0.8667, 0.4937, 0.914], ["Ta", 0.8196, 0.7687, 0.8892], ["O", 0.3442, 0.6912, 0.6317], ["O", 0.7857, 0.7867, 0.7955], ["O", 0.7732, 0.0025, 0.7326], ["O", 0.1512, 0.3441, 0.634], ["O", 0.633, 0.7936, 0.6325], ["O", 0.3271, 0.1026, 0.8161], ["O", 0.5072, 0.4794, 0.6316], ["Ta", 0.834, 0.9382, 0.824], ["O", 0.1824, 0.3304, 0.9641], ["Ta", 0.4955, 0.3152, 0.6612], ["Ta", 0.7251, 0.3939, 0.8823], ["O", 0.7056, 0.4919, 0.7543], ["O", 0.1676, 0.6474, 0.7976], ["O", 0.0103, 0.5053, 0.6327], ["O", 0.9089, 0.875, 0.8534], ["O", 0.4765, 0.0068, 0.964], ["O", 0.323, 0.1537, 0.9678], ["O", 0.654, 0.8571, 0.8456], ["O", 0.6311, 0.6953, 0.7408], ["O", 0.6222, 0.3002, 0.9643], ["O", 0.9043, 0.8242, 0.7318], ["Ta", 0.4573, 0.1734, 0.939], ["O", 0.6599, 0.8248, 0.9626], ["O", 0.1001, 0.3837, 0.8231], ["O", 0.8244, 0.2834, 0.8784], ["Ta", 0.1793, 0.0149, 0.6562], ["O", 0.6508, 0.9917, 0.6789], ["Ta", 0.9892, 0.641, 0.9379], ["Ti", 0.8663, 0.0295, 0.9408], ["O", 0.6358, 0.1712, 0.7428], ["O", 0.4753, 0.7193, 0.69], ["O", 0.0708, 0.639, 0.7195], ["O", 0.6395, 0.2793, 0.7969], ["O", 0.8175, 0.67, 0.6328], ["O", 0.9639, 0.3692, 0.7716], ["O", 0.0006, 0.1821, 0.921], ["Ti", 0.0011, 0.2337, 0.7946], ["O", 0.3076, 0.1941, 0.6784], ["O", 0.1584, 0.2676, 0.7735], ["O", 0.6304, 0.6484, 0.9093], ["O", 0.981, 0.9937, 0.9647], ["O", 0.1942, 0.5429, 0.6856], ["Ta", 0.4811, 0.829, 0.866], ["O", 0.1819, 0.8711, 0.6321], ["O", 0.5047, 0.8496, 0.7374], ["O", 0.7972, 0.9197, 0.9066], ["Ta", 0.2065, 0.3138, 0.9233], ["O", 0.2849, 0.869, 0.7332], ["Ti", 0.4685, 0.8336, 0.6571], ["Ta", 0.3103, 0.7174, 0.7123], ["O", 0.8239, 0.1704, 0.63], ["O", 0.36, 0.6972, 0.963], ["Ta", 0.5092, 0.6588, 0.9367], ["O", 0.3202, 0.233, 0.919], ["Ta", 0.7839, 0.6942, 0.7598], ["O", 0.9646, 0.7833, 0.9117], ["O", 0.1541, 0.3266, 0.881], ["O", 0.7653, 0.5806, 0.8702], ["Ta", 0.5125, 0.1288, 0.824], ["O", 0.8049, 0.0642, 0.7877], ["O", 0.5241, 0.0048, 0.6319], ["O", 0.1033, 0.9059, 0.6901], ["O", 0.5755, 0.2174, 0.6814], ["Ta", 0.091, 0.827, 0.7287], ["Ti", 0.663, 0.8376, 0.7126], ["Ta", 0.2203, 0.1309, 0.784], ["O", 0.3741, 0.0005, 0.9162], ["Ta", 0.9978, 0.311, 0.8616], ["O", 0.5376, 0.0205, 0.8552], ["Ti", 0.5916, 0.3015, 0.7612], ["O", 0.6506, 0.3117, 0.6323], ["O", 0.5035, 0.5235, 0.9644], ["O", 0.4035, 0.2506, 0.7643], ["O", 0.0524, 0.5185, 0.8614], ["O", 0.5995, 0.2887, 0.8498], ["O", 0.2455, 0.5846, 0.7458], ["O", 0.8976, 0.1395, 0.8382]]}, "definitions": "The barrier for holes is the channel's valence edge less the insulator's, and that for electrons is the insulator's conduction edge less the channel's. By our own rule, the glass's valence edge passes over one filled level for every 20 anions, which in oxides usually puts it 0.2 to 0.7 eV under the highest, and with nitrogen can put it further. Its conduction edge passes over up to as many empty levels that are spread over fewer than ten atoms.", "run_times": ["r²SCAN and HSE06 on the channel's crystal (8 atoms): 8 s on 16 vCPUs (Intel Xeon).", "melt, quench and vibrations of the glass with PET-MAD, 6 runs (97 atoms): 1,392 to 2,177 s each on 4 vCPUs (AMD EPYC).", "r²SCAN relaxation of the glass in the DFT code, 6 runs (97 atoms): 193 to 1,051 s each on 16 vCPUs (AMD EPYC, Intel Xeon).", "levels of the glass in the DFT code, once with HSE06 and twice with dielectric-dependent PBE0, 6 runs (97 atoms): 262 to 552 s each on 16 vCPUs (AMD EPYC, Intel Xeon).", "melt and quench of the insulator on the channel with PET-MAD, 10 runs (274 atoms): 732 to 4,322 s each on 16 vCPUs (AMD EPYC, Intel Xeon).", "r²SCAN relaxation of the stack in the DFT code, 10 runs (370 atoms): 212 to 464 s each on 16 vCPUs (AMD EPYC)."]}